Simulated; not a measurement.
{"formula": "Tl4MgNi4O12", "space_group": "P1", "property": "magnetic ground state among collinear orders", "method": {"name": "r²SCAN+U (U = 2.4 eV on Ni)", "program": "dft", "known_error": "On oxides and halides with a U in our tests, it told rightly whether a magnet has a net moment or is an antiferromagnet in 158 of 184, missed measured ordered moments by 0.3 μB on average, and gave an order to 10 of 11 that really have none. Its competing phases and elements may have used any of our builds. Put on one zero, their energies agreed within 0.13 meV per atom in nine of ten, but about one magnetic run in fifty ended in another state."}, "notes": ["The moments are spins alone, and a site's is that within a sphere whose radius is about 0.4 of its atom's shortest bond.", "A label such as Ni1 counts that element's sites, in the structure's order.", "The values with spin–orbit coupling rest on a further run, with no atom moved and the spins started along c. All the others leave it out.", "In our tests on oxides of divalent Mn or Ni, the gap in r²SCAN with a U was mostly too narrow, by up to 1.8 eV."], "caution": "Some of these results are doubtful; see the notes after them.", "structure": {"cell": {"a": 5.398, "b": 5.528, "c": 8.385, "alpha": 83.73, "beta": 85.35, "gamma": 84.08}, "sites": [["Tl", "1a", 0, 0, 0], ["Tl", "1a", 0.0156, 0.1905, 0.589], ["Tl", "1a", 0.4631, 0.5225, 0.9842], ["Tl", "1a", 0.5307, 0.6201, 0.517], ["Mg", "1a", 0.0681, 0.8602, 0.3548], ["Ni", "1a", 0.5031, 0.0838, 0.2518], ["Ni", "1a", 0.5005, 0.0868, 0.7857], ["Ni", "1a", 0.9293, 0.4833, 0.2208], ["Ni", "1a", 0.9886, 0.6052, 0.7667], ["O", "1a", 0.1117, 0.5715, 0.5429], ["O", "1a", 0.127, 0.1871, 0.196], ["O", "1a", 0.1731, 0.2987, 0.8246], ["O", "1a", 0.2116, 0.6702, 0.1779], ["O", "1a", 0.28, 0.8101, 0.8234], ["O", "1a", 0.3338, 0.9916, 0.4659], ["O", "1a", 0.5964, 0.132, 0.0153], ["O", "1a", 0.6778, 0.3925, 0.7157], ["O", "1a", 0.7059, 0.3047, 0.352], ["O", "1a", 0.7469, 0.7772, 0.2962], ["O", "1a", 0.7932, 0.8926, 0.6923], ["O", "1a", 0.8496, 0.6227, 0.9846]], "relaxed_in": "r²SCAN+U (U = 2.4 eV on Ni)", "starting_structure": "a calculated one from the Alexandria database"}, "values": {"magnetic_order": "antiferromagnetic", "kind_of_order_is_decided_in_this_method": true, "net_moment_μB_per_formula_unit": 0.0, "site_moments_μB": {"Ni1": [1.63, -1.63], "Ni2": [1.59, -1.59], "Ni3": [1.06, -1.06], "Ni4": [1.1, -1.1], "O1": [0.05, -0.05], "O2": [0.03, -0.03], "O3": [0.05, -0.05], "O5": [0.04, -0.04], "O8": [0.04, -0.04], "O9": [0.11, -0.11], "O12": [0.13, -0.13]}, "with_spin_orbit": {"sizes_of_spin_moments_μB": {"Ni": {"from": 1.06, "to": 1.63}}}, "without_it_on_the_same_k_points": {"sizes_of_spin_moments_μB": {"Ni": {"from": 1.06, "to": 1.63}}}, "list_of_orders": [{"order": "the ground state's order (spins opposed in all of the Ni1–Ni3 pairs at 3.37 Å, none of the Ni2–Ni4 pairs at 3.56 Å, none of the Ni1–Ni3 pairs at 3.63 Å, all of the Ni3–Ni4 pairs at 3.78 Å, all of the Ni1–Ni2 pairs at 3.90 Å, all of the Ni2–Ni4 pairs at 4.05 Å and all of the Ni1–Ni2 pairs at 4.48 Å)", "energy_meV_per_magnetic_atom": -18.3}, {"order": "spins opposed in all of the Ni1–Ni3 pairs at 3.37 Å, none of the Ni2–Ni4 pairs at 3.56 Å, none of the Ni1–Ni3 pairs at 3.63 Å, all of the Ni3–Ni4 pairs at 3.78 Å, all of the Ni1–Ni2 pairs at 3.90 Å, all of the Ni2–Ni4 pairs at 4.05 Å and none of the Ni1–Ni2 pairs at 4.48 Å", "energy_meV_per_magnetic_atom": -17.6}, {"order": "spins opposed in all of the Ni1–Ni3 pairs at 3.37 Å, none of the Ni2–Ni4 pairs at 3.56 Å, none of the Ni1–Ni3 pairs at 3.63 Å, none of the Ni3–Ni4 pairs at 3.78 Å, none of the Ni1–Ni2 pairs at 3.90 Å, all of the Ni2–Ni4 pairs at 4.05 Å and none of the Ni1–Ni2 pairs at 4.48 Å", "energy_meV_per_magnetic_atom": -13.5}, {"order": "parallel spins", "energy_meV_per_magnetic_atom": 0}, {"order": "spins opposed in all of the Ni1–Ni3 pairs at 3.37 Å, all of the Ni2–Ni4 pairs at 3.56 Å, all of the Ni1–Ni3 pairs at 3.63 Å, all of the Ni3–Ni4 pairs at 3.78 Å, all of the Ni1–Ni2 pairs at 3.90 Å, all of the Ni2–Ni4 pairs at 4.05 Å and all of the Ni1–Ni2 pairs at 4.48 Å", "energy_meV_per_magnetic_atom": 6.4}]}, "ground_state": {"method": "r²SCAN+U", "program": "dft", "energy_above_hull_meV_per_atom": 175}, "notes_on_the_results": {"notes": ["By their coarse meshes of k-points, the list's energies can be several meV off.", "Spins are opposed in all of the Ni1–Ni3 pairs at 3.33 Å and in none of the Ni2–Ni4 pairs at 3.55 Å. The pairs that O bridges at over 140° are Ni–O–Ni at 3.77 Å (145°) and 3.86 Å (149°), all parallel; and Ni–O–Ni at 3.91 to 4.07 Å (144 to 154°), all opposed.", "This is the lowest state found from 42 collinear starts. The list's distances and energies, per Ni, are from rougher runs with fewer k-points, on the structure relaxed from parallel spins. With the two compared states relaxed and with the full k-points, this state lies 21 meV per Ni below parallel spins. The list leaves out further states, from −12.1 up.", "The electrons with a U may settle in several states, and this is the lowest that a search found in this cell."]}}